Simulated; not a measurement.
{"formula": "LiThAlSi2", "space_group": "I-4m2", "property": "plasma frequency and Fermi velocity", "method": {"name": "r²SCAN", "program": "The DFT code and BoltzTraP2 26.3.1", "known_error": "In our tests on 28 metals, its plasma frequencies missed the measured ones by 13% in the median and were mostly too high, most of all in the magnets Fe and FeSn, at 1.7 and 2.6 times the measured."}, "notes": ["BoltzTraP2 interpolated the bands from 187 irreducible k-points. The sums over the Fermi surface are at 300 K, without spin–orbit coupling. The plasma frequency is Drude's, unscreened. All electrons are taken to have one mean free path λ, which isn't calculated. Correlations that make electrons heavier are left out."], "structure": {"cell": {"a": 4.083, "c": 11.083}, "sites": [["Li", "2a", 0, 0, 0], ["Th", "2c", 0, 0.5, 0.25], ["Al", "2b", 0, 0, 0.5], ["Si", "4f", 0, 0.5, 0.6401]], "relaxed_in": "r²SCAN", "starting_structure": "a calculated one from the Alexandria database"}, "values": {"plasma_frequency_eV": 4.8, "rms_fermi_velocity_1e5_m_per_s": 7.19, "resistivity_times_mean_free_path_1e-16_ohm_m2": 16.6, "lowest_plasma_frequency_eV": 3.67, "highest_plasma_frequency_eV": 6.49, "resistivity_times_mean_free_path_along_best_axis_1e-16_ohm_m2": 9.87, "resistivity_times_mean_free_path_along_worst_axis_1e-16_ohm_m2": 25.1}, "ground_state": {"method": "r²SCAN", "program": "dft", "energy_above_hull_meV_per_atom": 0, "magnetic_order": "none"}, "notes_on_the_results": {"notes": ["The plasma frequency is 3.67 eV in the ab plane and 6.49 along c, with a root mean square of 4.80. On their own k-mesh, these sums have 0.31 states per eV and atom at the Fermi level.", "The resistivity times λ is 25.1 × 10⁻¹⁶ Ω m² in the ab plane and 9.87 along c, with a harmonic mean of 16.6."]}, "run_times": {"this_property": ["r²SCAN single point with band energies, 3 runs (5 atoms, 512 k-points): from 5 s (bands at 89 k-points) to 14 s (bands at 187 k-points) on 4 vCPUs, summing to 31 s.", "BoltzTraP2, band interpolation and Boltzmann transport, 2 runs (5 atoms, 3 bands): 9 s (89 irreducible k-points) and 9 s (187 irreducible k-points) on 4 vCPUs (AMD EPYC).", "Together these used 3.3 vCPU-minutes."]}}